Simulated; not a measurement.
{"formula": "Ca7RuN6", "space_group": "Pbcn", "property": "Bader charges", "method": {"name": "r²SCAN, with Bader's analysis of the density", "program": "our DFT code", "known_error": "In our tests on over 100 crystals, our DFT code's and VASP's mean charges of an element differed by 0.01 e in the median, and by about 0.3 e at most, in perchlorates, where our DFT code's match a calculation with all the electrons."}, "notes": ["Sites are numbered by element in the order of the structure's list, and are given only where an element's atoms differ by 0.05 e or more.", "A Bader charge is not an oxidation state: in a salt it's usually smaller, and in an alloy it also counts how the atoms share the space.", "Our own script averages the atoms' charges, and gives any maximum of the density on a bond between two like atoms of a non-metal or metalloid to those atoms."], "caution": "The crystal's structure or ground state is in some doubt; see the notes after the results.", "values": {"mean_charges_e": {"Ca": 1.38, "Ru": 1.02, "N": -1.78}, "charges_of_unlike_sites_e": {"N1": -1.64, "N2": -1.69, "N3": -2.01}, "mean_basin_volumes_Å3": {"Ca": 13.5, "Ru": 14.2, "N": 19.2}}, "structure": {"cell": {"a": 10.9, "b": 6.195, "c": 13.232}, "sites": [["Ca", "4c", 0, 0.0639, 0.25], ["Ca", "8d", 0.0379, 0.2282, 0.5209], ["Ca", "8d", 0.2061, 0.398, 0.1119], ["Ca", "8d", 0.2253, 0.3661, 0.8709], ["Ru", "4c", 0, 0.5748, 0.25], ["N", "8d", 0.0376, 0.3966, 0.3638], ["N", "8d", 0.134, 0.2416, 0.7042], ["N", "8d", 0.1673, 0.0958, 0.9895]], "relaxed_in": "r²SCAN", "starting_structure": "a calculated one from the Materials Project"}, "ground_state": {"method": "r²SCAN", "program": "our DFT code", "energy_above_hull_meV_per_atom": 100, "magnetic_order": "none"}, "notes_on_the_results": {"notes": ["The remaining notes are on the crystal's structure and ground state.", "In r²SCAN, a gap as narrow as this crystal's is often half the real one, or less."]}, "run_times": {"this_property": ["Our DFT code, r²SCAN single point with Bader charges (56 atoms, 54 k-points): 28 s on 16 vCPUs (AMD EPYC)."]}}